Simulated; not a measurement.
{"formula": "KLiRuF6", "space_group": "P312", "property": "Bader charges", "method": {"name": "r²SCAN, with Bader's analysis of the density", "program": "our DFT code", "known_error": "In our tests on over 100 crystals, our DFT code's and VASP's mean charges of an element differed by 0.01 e in the median, and by about 0.3 e at most, in perchlorates, where our DFT code's match a calculation with all the electrons."}, "notes": ["A Bader charge is not an oxidation state: in a salt it's usually smaller, and in an alloy it also counts how the atoms share the space.", "Our own script averages the atoms' charges, and gives any maximum of the density on a bond between two like atoms of a non-metal or metalloid to those atoms.", "The remaining notes are on the crystal's structure and ground state.", "r²SCAN can choose the wrong magnetic order, or give one to a crystal that really has none."], "caution": "The crystal's structure or ground state is in some doubt; see the notes after the results.", "structure": {"cell": {"a": 5.243, "c": 5.748}, "sites": [["K", "1a", 0, 0, 0], ["Li", "1d", "1/3", "2/3", 0.5], ["Ru", "1f", "2/3", "1/3", 0.5], ["F", "6l", 0.373, 0.014, 0.6844]], "relaxed_in": "r²SCAN", "starting_structure": "a calculated one from the Alexandria database"}, "values": {"mean_charges_e": {"K": 0.93, "Li": 0.92, "Ru": 2.2, "F": -0.67}, "mean_basin_volumes_Å3": {"K": 20.2, "Li": 3.0, "Ru": 10.7, "F": 15.7}}, "ground_state": {"method": "r²SCAN", "program": "our DFT code", "energy_above_hull_meV_per_atom": 20, "magnetic_order": "ferromagnetic", "kind_of_order_is_decided_in_this_method": false}, "notes_on_the_results": {"notes": ["The basins leave out 6% of the cell, where the density is under 0.001 electrons per bohr³.", "The remaining notes are on the crystal's structure and ground state.", "The magnetic order is undecided, since the lowest states are too close to rank with confidence.", "Without a U, the gap in r²SCAN of a compound with moments on an open d shell can be several times too narrow.", "The ground state leaves out spin–orbit coupling, which is strong on Ru, and can change or remove the moments, and with them the order and any gap."]}, "run_times": {"this_property": ["Our DFT code, r²SCAN single point with Bader charges (9 atoms, 392 k-points, spin-polarised): 70 s on 4 vCPUs (Intel Xeon)."]}}